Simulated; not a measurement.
{"formula": "C27H34N6RuSi3", "space_group": "R3", "property": "orbital make-up of the electronic states", "method": {"name": "r²SCAN+rVV10, with Löwdin's projections of the states", "program": "our DFT code", "known_error": "In our tests on 61 crystals, our DFT code and VASP agreed within 0.05 eV on a centre and 1 point on a share nine times in ten, but another choice of orbitals often changes a share by 10 to 60% of itself, and typically moves a centre by 0.1 eV, or by 0.3 for an early metal's d and 0.7 for a metal's p."}, "notes": ["Our DFT code projects the states on free atoms' orbitals, made orthogonal by Löwdin's method, and our own script averages over energy, so counts and shares are approximate.", "A shell's centre is the mean energy of the middle 80% of its filled states, over all its element's atoms, and its marks are the means around their 10% and 90% points. Its count includes its share of the bonds, so a formally empty shell has one too.", "Energies are from the valence-band top, and states are counted down to −12 eV. A shell may have gaps between its marks, so its centre is a mean and needn't be a level. Weight in a distant band can pull a mark far out, and the centre too.", "The shares of the highest filled and the lowest empty state are means over any states that are degenerate with them. Those within 0.3 eV can differ, since a flatter band nearby can outweigh that state.", "The rest of the states lies in shells that aren't named, such as most elements' outer s, or in no orbital, as between the atoms. Most metals' empty p shells aren't projected on, so their neighbours' counts and shares take in part of that weight.", "The remaining notes are on the crystal's structure and ground state.", "In a crystal of molecules, the gap in r²SCAN+rVV10 was typically 35 to 45% narrower than by G₀W₀ in our tests."], "caution": "Some of these results are doubtful; see the notes after them.", "structure": {"cell": {"a": 15.088, "c": 10.957}, "sites": [["N", "9b", 0.0412, 0.8131, 0], ["N", "9b", 0.0434, 0.1336, 0.1296], ["H", "3a", 0, 0, 0.8639], ["H", "9b", 0.0299, 0.6776, 0.925], ["H", "9b", 0.0926, 0.904, 0.7402], ["H", "9b", 0.1035, 0.421, 0.0395], ["H", "9b", 0.1108, 0.6694, 0.3856], ["H", "9b", 0.1083, 0.4147, 0.5343], ["H", "9b", 0.1259, 0.0981, 0.6812], ["H", "9b", 0.1424, 0.39, 0.3126], ["H", "9b", 0.1381, 0.3857, 0.679], ["H", "9b", 0.1516, 0.6878, 0.1108], ["H", "9b", 0.1457, 0.0745, 0.2546], ["H", "9b", 0.1601, 0.3325, 0.546], ["Ru", "3a", 0, 0, 0.0067], ["Si", "9b", 0.1512, 0.1146, 0.9067], ["C", "9b", 0.0052, 0.6047, 0.6636], ["C", "9b", 0.0105, 0.8499, 0.747], ["C", "9b", 0.0134, 0.4635, 0.9279], ["C", "9b", 0.0176, 0.5207, 0.826], ["C", "9b", 0.0287, 0.2306, 0.295], ["C", "9b", 0.0919, 0.8718, 0.0982], ["C", "9b", 0.1244, 0.7405, 0.0921], ["C", "9b", 0.1456, 0.0053, 0.2285], ["C", "9b", 0.1636, 0.4013, 0.584]], "relaxed_in": "r²SCAN+rVV10", "starting_structure": "a measured one from the Crystallography Open Database"}, "values": {"filled_shells": {"N 2p": {"electrons_per_atom": 3.6, "centre_eV": -5.51, "lower_mark_eV": -10.2, "upper_mark_eV": -1.6}, "H 1s": {"electrons_per_atom": 0.6, "centre_eV": -5.57, "lower_mark_eV": -9.3, "upper_mark_eV": -3.6}, "Ru 4d": {"electrons_per_atom": 7.4, "centre_eV": -1.06, "lower_mark_eV": -4.6, "upper_mark_eV": 0.0}, "Si 3p": {"electrons_per_atom": 1.8, "centre_eV": -2.9, "lower_mark_eV": -6.8, "upper_mark_eV": -0.7}, "C 2p": {"electrons_per_atom": 3.0, "centre_eV": -5.04, "lower_mark_eV": -9.4, "upper_mark_eV": -1.4}}, "shares_within_0.3_eV_of_the_valence_band_top_percent": {"Ru 4d": 77, "C 2p": 14, "N 2p": 3, "Si 3p": 2, "H 1s": 1, "the rest": 4}, "shares_within_0.3_eV_of_the_conduction_band_bottom_percent": {"C 2p": 72, "N 2p": 20, "Ru 4d": 1, "H 1s": 1, "the rest": 5}, "shares_of_the_highest_filled_state_percent": {"Ru 4d": 74, "C 2p": 16, "N 2p": 3, "Si 3p": 2, "H 1s": 1, "the rest": 4}, "shares_of_the_lowest_empty_state_percent": {"C 2p": 71, "N 2p": 21, "H 1s": 1, "Ru 4d": 1, "Si 3p": 1, "the rest": 6}}, "ground_state": {"method": "r²SCAN+rVV10", "program": "our DFT code", "energy_above_hull_meV_per_atom": 205, "magnetic_order": "none"}, "notes_on_the_results": {"notes": ["What a shell has below the lowest energy that is counted, as in the 2s bands of N, O and F, is left out, so its count can be short. That limit may run through a band here, so the marks and centres of N 2p may depend on it."]}, "run_times": {"this_property": ["Our DFT code, r²SCAN+rVV10 single point with density of states (71 atoms, 3×3×3 k-mesh, 7×7×7 k-mesh for the density of states): 1.9 min on 16 vCPUs (AMD EPYC)."]}}